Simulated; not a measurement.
{"formula": "Mn5B2P", "space_group": "I4/mcm", "property": "relaxed structure and formation energy", "method": {"name": "r²SCAN", "program": "dft", "known_error": "On magnetic metals in our tests, it missed measured formation enthalpies by 0.08 eV per atom and volumes by 2% on average."}, "notes": ["A learned potential took the relaxation's first steps, and DFT finished it. No distortion of lower symmetry was looked for, except any that an order of spins or orbitals brings, so the crystal may be unstable against one.", "The hull is built from a list of measured and predicted phases of these elements, in the same method. Most of those were relaxed by a learned potential and then loosely by DFT, which in a few left the potential's cell as it was.", "In our tests the cohesive energies of 22 transition metals missed by 0.4 eV per atom on average, and a compound carries its elements' errors in proportion.", "The states at the Fermi level are averaged over about 0.1 eV.", "A label such as Mn1 counts that element's sites, in the structure's order.", "Our list of phases has no other structure of this formula, so none was compared.", "r²SCAN can give a metal moments that are too large, or that the real one lacks, and can choose the wrong order."], "values": {"formation_energy_eV_per_atom": -0.431, "energy_above_hull_meV_per_atom": 10, "cohesive_energy_eV_per_atom": 4.42, "band_gap_eV": 0.0, "states_at_fermi_level_per_eV_per_atom": 0.56, "unenhanced_sommerfeld_coefficient_mJ_per_K2_per_mol_of_atoms": 1.33, "density_g_per_cm3": 6.84, "volume_Å3_per_atom": 9.93, "magnetic_order": "ferromagnetic", "kind_of_order_is_decided_in_this_method": true, "net_moment_μB_per_formula_unit": 10.52, "dimensions_of_bonding": 3, "is_polar": false, "nearest_neighbours_Å": {"B–B": 1.85, "Mn–B": 2.17, "Mn–P": 2.36}, "neighbours": {"Mn1": "4 B at 2.21 Å, 8 Mn at 2.51 Å and 2 P at 2.59 Å [MnB₄P₂ octahedron]", "Mn2": "3 B (2 at 2.17 and 1 at 2.19 Å), 2 P at 2.36 Å and 11 Mn at 2.51 to 2.98 Å", "B": "1 B at 1.85 Å and 8 Mn (4 at 2.17, 2 at 2.19 and 2 at 2.21 Å)", "P": "10 Mn (8 at 2.36 and 2 at 2.59 Å)"}, "lowest_mixture_of_other_formulas": [{"formula": "MnB", "space_group": "Pnma", "share_of_atoms": 0.5, "formation_energy_eV_per_atom": -0.468, "structure_is_from": "the Materials Project"}, {"formula": "Mn2P", "space_group": "Pnma", "share_of_atoms": 0.375, "formation_energy_eV_per_atom": -0.553, "structure_is_by_analogy": true}, {"formula": "Mn", "share_of_atoms": 0.125}], "energy_above_that_mixture_meV_per_atom": 10}, "measured": ["The measured magnetic order is ferromagnetic (quoted by Shang et al., arXiv:2207.00145, 2022).", "A real order can be non-collinear, or repeat over a longer distance than any of the few arrangements that are calculated.", "Measured: saturation moment per atom 0.6675 μB (polycrystal, 5 K, SQUID magnetometry)."], "structure": {"cell": {"a": 5.538, "c": 10.367}, "sites": [["Mn", "4c", 0, 0, 0], ["Mn", "16l", 0.1702, 0.6702, 0.1389], ["B", "8h", 0.3818, 0.8818, 0], ["P", "4a", 0, 0, 0.25]], "relaxed_in": "r²SCAN", "before_relaxation": {"source": "a calculated one from the Materials Project", "space_group": "I4/mcm", "cell": {"a": 5.539, "c": 10.358}, "sites": [["Mn", "4c", 0, 0, 0], ["Mn", "16l", 0.1702, 0.6702, 0.1389], ["B", "8h", 0.3818, 0.8818, 0], ["P", "4a", 0, 0, 0.25]]}}, "notes_on_the_results": {"notes": ["The formation energy is relative to antiferromagnetic δ-Mn (lower in r²SCAN than its usual form), α-rhombohedral B and black P (measured enthalpies start from red P or else from white P, which lies higher).", "The Mn₂P in the mixture lies 18 meV per atom below a measured form, which is in space group P-62m (COD 1539073).", "The relaxed crystal is itself among the listed phases, one from the Materials Project, and the Materials Project or the COD lists a sample in its space group."]}, "run_times": {"relaxation_and_ground_state": ["r²SCAN single point, 5 runs (16 atoms): from 25 s (288 k-points, light settings) to 11 min (245 k-points, spin-polarised, light settings) on 4 vCPUs (Intel Xeon), summing to 16 min.", "r²SCAN single point, 19 runs (spin-polarised): from 32 s (16 atoms, 245 k-points, light settings) to 5.4 min (32 atoms, 144 k-points, light settings) on 16 vCPUs, summing to 31 min.", "r²SCAN relaxation, 4 runs (spin-polarised): from 2.9 min (16 atoms, 245 k-points, 8 steps) to 14 min (32 atoms, 128 k-points, 6 steps) on 16 vCPUs, summing to 32 min.", "r²SCAN single point, with its SCF unconverged (16 atoms, 288 k-points, spin-polarised, light settings): 5.8 min on 4 vCPUs (Intel Xeon).", "r²SCAN single point with band energies (16 atoms, 600 k-points, bands at 153 k-points, spin-polarised): 68 s on 16 vCPUs (AMD EPYC).", "Together these used 19 vCPU-hours."]}}